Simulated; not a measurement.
{"formula": "Rb2KIrF6", "space_group": "Fm-3m", "property": "refractive index and optical absorption", "method": {"name": "r²SCAN with spin–orbit coupling, by independent particles, with the shift that would give HSE06's gap without the coupling, and without excitons, local fields or phonons", "program": "dft", "known_error": "In our tests it missed 15 measured gaps of compounds of Tl, Pb or Bi by 0.4 eV on average, mostly too low, and eight refractive indices were 4% too high."}, "notes": ["Each transition is smeared by 0.1 eV, which limits how well an onset is placed.", "If this gap lies between the filled and the empty d levels of Ir, excitations within that shell can absorb light far below it.", "The onsets share the error of HSE06's gap. We have no test on such crystals, and in our tests on nine compounds of Pd, Pt or Ir without moments, none an oxide, fluoride or chloride, HSE06 missed the measured gap by 0.3 eV on average, either way.", "The remaining notes are on the crystal's structure and ground state.", "In our tests on compounds of Rh, Ir, Pd, Pt or Au with oxygen or a halogen, the gap in r²SCAN was typically 30 to 50% narrower than HSE06's, which may itself be too wide.", "With spin–orbit coupling a gap in r²SCAN is usually too narrow, so it needn't be nearer the real one than the gap without."], "values": {"refractive_index_at_long_wavelengths": 1.5, "electronic_permittivity": 2.26, "refractive_index_at_589_nm": 1.51, "abbe_number": 81, "onset_of_direct_absorption_at_1_per_μm_eV": 8.05, "onset_above_band_gap_eV": 3.64, "onset_of_direct_absorption_at_10_per_μm_eV": 9.23, "direct_absorption_at_589_nm_per_μm": 0, "efficiency_of_an_ideal_solar_cell_0.5_μm_thick_by_direct_absorption_percent": 0.0}, "structure": {"cell": {"a": 8.951}, "sites": [["Rb", "8c", 0.25, 0.25, 0.25], ["K", "4a", 0, 0, 0], ["Ir", "4b", 0.5, 0.5, 0.5], ["F", "24e", 0.2755, 0, 0]], "relaxed_in": "r²SCAN", "starting_structure": "a calculated one from the Materials Project"}, "ground_state": {"method": "r²SCAN", "program": "dft", "energy_above_hull_meV_per_atom": 8, "magnetic_order": "none"}, "notes_on_the_results": {"notes": ["Every transition is moved up by 1.65 eV, which without the coupling would make the least direct gap 4.79 eV, as in HSE06. The coupling narrows r²SCAN's least direct gap by 0.31 eV, to 2.83 eV, which the shift makes 4.48 eV. It narrows r²SCAN's band gap by 0.31 eV, and the same change turns the 4.72 eV in HSE06 into 4.41 eV.", "Direct absorption that is under 1 per μm, but can still matter in a thick piece, begins at the least direct gap of 4.48 eV.", "Up to 11 eV, the mean ε₂, smoothed by 0.1 eV, has peaks of 3.8 at 9.5 eV and 4.7 at 10.4 eV.", "Without the coupling, by the same functional and shift, absorption would reach 1 per μm at 8.33 eV, which is 3.61 eV above its band gap of 4.72 eV; the index at 589 nm would be 1.51; the Abbe number would be 80.1; a film's efficiency would be 0.0%.", "HSE06's own gap with the coupling is 4.28 eV, where this spectrum takes 4.41.", "The remaining notes are on the crystal's structure and ground state.", "The crystal lies 8 meV per atom above another structure of this formula, one built by analogy with a form of Rb₂KGaF₆, in space group I4/m."]}, "run_times": {"this_property": ["HSE06 single point with band energies (10 atoms, 3×3×3 k-mesh, bands at 4 k-points): 6 s on 16 vCPUs (AMD EPYC).", "r²SCAN+SOC single point with band energies (10 atoms, 4×4×4 k-mesh, with a search for the band edges over many further k-points): 9 s on 16 vCPUs (Intel Xeon).", "r²SCAN+SOC single point with independent-particle optics (10 atoms, 5×5×5 k-mesh, 30×30×30 k-mesh for the optics, 170 bands): 8.8 min on 16 vCPUs (Intel Xeon).", "r²SCAN single point with independent-particle optics (10 atoms, 5×5×5 k-mesh, 30×30×30 k-mesh for the optics, 85 bands): 38 s on 16 vCPUs (Intel Xeon).", "r²SCAN single point with independent-particle optics (10 atoms, 5×5×5 k-mesh, 85 bands, k·p interpolation between the k-points): 22 s on 4 vCPUs (Intel Xeon).", "Together these used 2.6 vCPU-hours."]}}